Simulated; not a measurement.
{"material": "Cd(0001) on YF₃(001) (β-YF₃ structure)", "family": "metal films on oxides and halides", "design": {"metal": "Cd(0001)", "substrate": "YF3(001)"}, "interface": "Cd(0001) on YF₃(001) (β-YF₃ structure)", "metal_structure": "hcp", "model": "A clean film on a clean face, at 0 K. It is strained to a common cell with at least six of its atoms to a layer, and never to a smaller one or a multiple of that, even where the two lattices match, so it usually meets the face at many different sites. The work of adhesion is the work to part them, or twice the metal's surface energy if that is less. The contact angle follows from it by the Young–Dupré equation.", "method": "r²SCAN+rVV10 with PAW at 450 eV, in the DFT code. The learned potential PET-MAD searched for the face's reconstruction and the film's placing, and DFT relaxed the lowest that it found, with the ceramic's lower half held and the film's outer layers rigid. There is no dipole correction. Each material's crystal and surface energy, and an insulator's band edges, were calculated once beforehand, and aren't among this design's timed runs.", "check_against_measurements": {"summary": "The work of adhesion was compared with published wetting, mostly read at second hand (Harding 1970, Ogino 1973, Li 1992, Gladkikh 2015, and others). Nearly all is of liquid drops, whose works were divided by 0.78, the median ratio of the liquids' measured tensions to the calculated surface energies. On 46 pairs, changes were 0.73 J/m² off, against 0.84 for predicting none, but changes of substrate alone were no better than predicting none, and Fe, Co and Ni on silica came out about 1 J/m² too low. So the least change is supported only for a change of metal. A single contact angle, fitted to all pairs, does better, at 0.60. Pairs that reacted in the laboratory were left out, though some are allowed here, such as Ti on MgO. The angle was not scored, and the height and the barrier are unchecked. Three pairs that were found later, on Y₂O₃ and BaTiO₃, were missed by 0.4 to 0.6 J/m², and leave those figures nearly as they are. Only 16 of the listed crystals were compared, so the rest are unchecked, as are films of Sb, Bi and compounds.", "properties": {"work of adhesion": {"bar": "missed, with an error in a change of 0.73 J/m² where at most 0.45 was allowed, and 73% of signs right where 80% were needed", "least_change_taken_as_resolved": "0.8 J/m²"}}, "failed": {"a work of adhesion's change between two substrates": "an error in a change of 0.68 J/m², against a bar of 0.45 and 0.60 for predicting no change"}}, "known_limit": "The work to part is the strained film's, while the metal's surface energy is the unstrained one. The contact angle, the cap on the work of adhesion and any interface energy therefore mix the two, and may be biased where the strain changes the film's area by over 5%, as it does in this cell. The size of that bias wasn't calculated.", "warnings": ["To fit the cell, the film is strained by over 7% in one direction, far more than a thick film would hold. The work to part is that strained film's, while the metal's surface energy, which sets the contact angle and caps the work of adhesion, is the unstrained one."], "work_of_adhesion_J_per_m2": 0.43, "work_to_part_J_per_m2": 0.43, "work_to_part_before_sides_relax_J_per_m2": 0.54, "work_to_part_by_PET_MAD_J_per_m2": 0.25, "given_back_as_sides_relax_J_per_m2": {"film": 0.04, "ceramic": 0.07}, "contact_angle_degrees": 94, "metal_surface_energy_J_per_m2": 0.46, "ceramic_surface_energy_mean_of_both_faces_J_per_m2": 1.05, "first_layer_above_highest_ceramic_atom_angstrom": 2.48, "first_layer_to_nearest_ceramic_atom": {"Cd–F": {"least_angstrom": 2.55, "mean_angstrom": 3.07, "film_atoms": 16, "film_atoms_near_the_least": 7, "near_means_within_angstrom": 0.35}, "Cd–Y": {"least_angstrom": 3.38, "mean_angstrom": 3.87, "film_atoms": 16, "film_atoms_near_the_least": 5, "near_means_within_angstrom": 0.35}}, "in_the_top_angstrom_of_a_cell_of_the_bare_face": "3 F and 1 Y", "area_angstrom2": 130.6, "film_principal_strains": [0.0719, -0.0026], "angle_as_laid_between_film_shortest_in_plane_bond_and_face_shortest_repeat_degrees": 0.0, "k_mesh": [4, 2, 1], "electron_barrier_with_HSE06_edges_eV": 4.08, "ceramic_HSE06_gap_on_its_mesh_eV": 10.32, "barrier_range_over_the_middle_atoms_eV": 1.18, "barrier_definition": "The bulk's HSE06 conduction edge, lined up on the electrostatic potential at the slab's middle atoms, less the slab's r²SCAN+rVV10 Fermi level. The range is the span of those atoms' line-ups. That span is between single sites of a thin, relaxed slab, and isn't the mean's error. In 173 test designs the innermost atoms alone moved the mean by at most about 0.25 eV.", "bulk_HSE06_and_r2SCAN_edges_seconds_on_16_CPUs": 31, "crystals": ["YF₃ is indexed in Pnma, with a = 6.364 Å, b = 6.838 Å, c = 4.347 Å, as DFT relaxed it. It started from the Crystallography Open Database's entry 4124705, which PET-MAD relaxed first."], "structure_relaxed_by_PET_MAD": {"cell_angstrom": [[6.364, 0.0, 0.0], [0.0, 20.515, 0.0], [0.0, 0.0, 29.941]], "elements": ["F", "F", "F", "F", "F", "F", "F", "F", "F", "Y", "Y", "Y", "Y", "Y", "Y", "F", "F", "F", "F", "F", "F", "F", "F", "F", "F", "F", "F", "F", "F", "F", "F", "F", "F", "Y", "Y", "Y", "Y", "Y", "Y", "F", "F", "F", "F", "F", "F", "F", "F", "F", "F", "F", "F", "F", "F", "F", "F", "F", "F", "Y", "Y", "Y", "Y", "Y", "Y", "F", "F", "F", "F", "F", "F", "F", "F", "F", "F", "F", "F", "F", "F", "F", "F", "F", "F", "Y", "Y", "Y", "Y", "Y", "Y", "F", "F", "F", "F", "F", "F", "F", "F", "F", "Cd", "Cd", "Cd", "Cd", "Cd", "Cd", "Cd", "Cd", "Cd", "Cd", "Cd", "Cd", "Cd", "Cd", "Cd", "Cd", "Cd", "Cd", "Cd", "Cd", "Cd", "Cd", "Cd", "Cd", "Cd", "Cd", "Cd", "Cd", "Cd", "Cd", "Cd", "Cd", "Cd", "Cd", "Cd", "Cd", "Cd", "Cd", "Cd", "Cd", "Cd", "Cd", "Cd", "Cd", "Cd", "Cd", "Cd", "Cd", "Cd", "Cd", "Cd", "Cd", "Cd", "Cd", "Cd", "Cd", "Cd", "Cd", "Cd", "Cd", "Cd", "Cd", "Cd", "Cd"], "positions_angstrom": [[2.521, 3.184, 5.501], [2.521, 10.023, 5.501], [2.521, 16.861, 5.501], [2.522, 0.232, 5.5], [2.522, 7.071, 5.5], [2.522, 13.909, 5.5], [0.271, 5.128, 6.167], [0.271, 11.967, 6.167], [0.271, 18.805, 6.167], [3.981, 1.709, 6.3], [3.981, 8.547, 6.3], [3.981, 15.386, 6.3], [2.376, 5.128, 6.665], [2.376, 11.966, 6.665], [2.376, 18.805, 6.665], [6.081, 1.709, 6.825], [6.081, 8.548, 6.825], [6.081, 15.386, 6.825], [4.338, 3.858, 6.897], [4.338, 10.697, 6.897], [4.338, 17.535, 6.897], [4.338, 6.398, 6.897], [4.338, 13.237, 6.897], [4.338, 20.075, 6.897], [1.156, 3.779, 8.04], [1.156, 10.618, 8.04], [1.156, 17.456, 8.04], [1.156, 6.478, 8.039], [1.156, 13.316, 8.039], [1.156, 20.155, 8.039], [3.018, 1.71, 8.199], [3.018, 8.548, 8.199], [3.018, 15.386, 8.199], [5.627, 5.129, 8.245], [5.627, 11.967, 8.245], [5.627, 18.805, 8.245], [0.832, 1.71, 8.853], [0.832, 8.548, 8.853], [0.832, 15.386, 8.853], [3.321, 5.129, 8.955], [3.321, 11.967, 8.955], [3.321, 18.806, 8.955], [5.308, 2.987, 9.094], [5.308, 9.826, 9.094], [5.308, 16.664, 9.094], [5.308, 0.432, 9.094], [5.308, 7.271, 9.094], [5.308, 14.109, 9.094], [2.151, 2.992, 10.278], [2.155, 9.829, 10.275], [2.139, 16.664, 10.282], [2.141, 0.431, 10.28], [2.155, 7.27, 10.277], [2.155, 14.103, 10.272], [0.252, 5.125, 10.434], [0.248, 11.97, 10.435], [0.228, 18.805, 10.438], [4.007, 1.707, 10.526], [4.017, 8.549, 10.526], [4.008, 15.39, 10.528], [2.476, 5.131, 11.069], [2.471, 11.967, 11.058], [2.446, 18.806, 11.07], [6.216, 1.718, 11.18], [6.231, 8.554, 11.175], [6.218, 15.374, 11.175], [4.333, 3.816, 11.33], [4.347, 10.662, 11.307], [4.33, 17.497, 11.3], [4.356, 6.438, 11.287], [4.329, 13.277, 11.341], [4.333, 20.118, 11.298], [1.26, 3.87, 12.552], [1.26, 10.708, 12.534], [1.2, 17.55, 12.542], [1.25, 6.393, 12.532], [1.263, 13.229, 12.544], [1.199, 20.066, 12.537], [2.962, 1.693, 12.56], [2.997, 8.546, 12.558], [2.962, 15.404, 12.556], [5.652, 5.139, 12.604], [5.657, 11.958, 12.618], [5.595, 18.81, 12.625], [0.866, 1.706, 13.1], [0.898, 8.549, 13.092], [0.868, 15.393, 13.095], [3.604, 5.217, 13.372], [3.629, 11.896, 13.422], [3.491, 18.816, 13.304], [5.618, 3.162, 13.722], [5.655, 9.978, 13.744], [5.568, 16.806, 13.708], [5.581, 0.288, 13.729], [5.637, 7.123, 13.718], [5.632, 13.944, 13.727], [8.737, 24.017, 16.235], [5.553, 24.094, 16.252], [7.383, 21.415, 16.46], [8.963, 18.941, 15.64], [4.117, 21.496, 16.085], [5.676, 18.955, 16.523], [7.341, 16.475, 16.417], [8.719, 13.863, 16.244], [4.116, 16.4, 16.062], [5.479, 13.762, 16.271], [7.027, 11.243, 16.394], [8.595, 8.656, 16.329], [3.666, 11.214, 15.752], [5.301, 8.669, 16.369], [7.037, 26.65, 16.344], [3.734, 26.606, 15.717], [7.076, 25.004, 18.99], [3.883, 25.048, 18.857], [5.516, 22.444, 18.935], [7.201, 19.865, 19.044], [8.744, 22.47, 19.031], [3.942, 19.894, 18.948], [5.561, 17.28, 19.025], [7.164, 14.738, 18.992], [8.802, 17.335, 18.95], [3.971, 14.761, 18.917], [5.493, 12.178, 18.975], [7.068, 9.617, 19.003], [8.734, 12.207, 18.965], [3.862, 9.656, 18.928], [5.444, 27.556, 18.979], [8.669, 27.57, 18.991], [8.706, 24.099, 21.655], [5.524, 24.099, 21.655], [7.115, 21.535, 21.655], [8.706, 18.971, 21.655], [3.933, 21.535, 21.655], [5.524, 18.971, 21.655], [7.115, 16.406, 21.655], [8.706, 13.842, 21.655], [3.933, 16.406, 21.655], [5.524, 13.842, 21.655], [7.115, 11.277, 21.655], [8.706, 8.713, 21.655], [3.933, 11.277, 21.655], [5.524, 8.713, 21.655], [7.115, 26.664, 21.655], [3.933, 26.664, 21.655], [7.115, 24.954, 24.441], [3.933, 24.954, 24.441], [5.524, 22.39, 24.441], [7.115, 19.825, 24.441], [8.706, 22.39, 24.441], [3.933, 19.825, 24.441], [5.524, 17.261, 24.441], [7.115, 14.697, 24.441], [8.706, 17.261, 24.441], [3.933, 14.697, 24.441], [5.524, 12.132, 24.441], [7.115, 9.568, 24.441], [8.706, 12.132, 24.441], [3.933, 9.568, 24.441], [5.524, 27.519, 24.441], [8.706, 27.519, 24.441]]}, "structure_relaxed_by_DFT": {"cell_angstrom": [[6.364, 0.0, 0.0], [0.0, 20.515, 0.0], [0.0, 0.0, 29.941]], "elements": ["F", "F", "F", "F", "F", "F", "F", "F", "F", "Y", "Y", "Y", "Y", "Y", "Y", "F", "F", "F", "F", "F", "F", "F", "F", "F", "F", "F", "F", "F", "F", "F", "F", "F", "F", "Y", "Y", "Y", "Y", "Y", "Y", "F", "F", "F", "F", "F", "F", "F", "F", "F", "F", "F", "F", "F", "F", "F", "F", "F", "F", "Y", "Y", "Y", "Y", "Y", "Y", "F", "F", "F", "F", "F", "F", "F", "F", "F", "F", "F", "F", "F", "F", "F", "F", "F", "F", "Y", "Y", "Y", "Y", "Y", "Y", "F", "F", "F", "F", "F", "F", "F", "F", "F", "Cd", "Cd", "Cd", "Cd", "Cd", "Cd", "Cd", "Cd", "Cd", "Cd", "Cd", "Cd", "Cd", "Cd", "Cd", "Cd", "Cd", "Cd", "Cd", "Cd", "Cd", "Cd", "Cd", "Cd", "Cd", "Cd", "Cd", "Cd", "Cd", "Cd", "Cd", "Cd", "Cd", "Cd", "Cd", "Cd", "Cd", "Cd", "Cd", "Cd", "Cd", "Cd", "Cd", "Cd", "Cd", "Cd", "Cd", "Cd", "Cd", "Cd", "Cd", "Cd", "Cd", "Cd", "Cd", "Cd", "Cd", "Cd", "Cd", "Cd", "Cd", "Cd", "Cd", "Cd"], "positions_angstrom": [[2.521, 3.184, 5.501], [2.521, 10.023, 5.501], [2.521, 16.861, 5.501], [2.522, 0.232, 5.5], [2.522, 7.071, 5.5], [2.522, 13.909, 5.5], [0.271, 5.128, 6.167], [0.271, 11.967, 6.167], [0.271, 18.805, 6.167], [3.981, 1.709, 6.3], [3.981, 8.547, 6.3], [3.981, 15.386, 6.3], [2.376, 5.128, 6.665], [2.376, 11.966, 6.665], [2.376, 18.805, 6.665], [6.081, 1.709, 6.825], [6.081, 8.548, 6.825], [6.081, 15.386, 6.825], [4.338, 3.858, 6.897], [4.338, 10.697, 6.897], [4.338, 17.535, 6.897], [4.338, 6.398, 6.897], [4.338, 13.237, 6.897], [4.338, 20.075, 6.897], [1.156, 3.779, 8.04], [1.156, 10.618, 8.04], [1.156, 17.456, 8.04], [1.156, 6.478, 8.039], [1.156, 13.316, 8.039], [1.156, 20.155, 8.039], [3.018, 1.71, 8.199], [3.018, 8.548, 8.199], [3.018, 15.386, 8.199], [5.627, 5.129, 8.245], [5.627, 11.967, 8.245], [5.627, 18.805, 8.245], [0.832, 1.71, 8.853], [0.832, 8.548, 8.853], [0.832, 15.386, 8.853], [3.321, 5.129, 8.955], [3.321, 11.967, 8.955], [3.321, 18.806, 8.955], [5.308, 2.987, 9.094], [5.308, 9.826, 9.094], [5.308, 16.664, 9.094], [5.308, 0.432, 9.094], [5.308, 7.271, 9.094], [5.308, 14.109, 9.094], [2.152, 2.993, 10.258], [2.155, 9.835, 10.253], [2.138, 16.668, 10.259], [2.137, 0.426, 10.258], [2.152, 7.265, 10.257], [2.155, 14.102, 10.255], [0.254, 5.125, 10.404], [0.25, 11.971, 10.405], [0.226, 18.805, 10.4], [4.005, 1.706, 10.527], [4.014, 8.548, 10.523], [4.008, 15.391, 10.53], [2.485, 5.13, 11.104], [2.48, 11.966, 11.09], [2.443, 18.807, 11.087], [6.225, 1.715, 11.134], [6.242, 8.555, 11.127], [6.228, 15.376, 11.132], [4.348, 3.808, 11.279], [4.354, 10.662, 11.263], [4.328, 17.501, 11.264], [4.362, 6.438, 11.241], [4.34, 13.282, 11.297], [4.328, 20.111, 11.263], [1.229, 3.861, 12.519], [1.241, 10.706, 12.509], [1.18, 17.547, 12.51], [1.228, 6.392, 12.51], [1.241, 13.233, 12.518], [1.178, 20.066, 12.513], [2.941, 1.693, 12.515], [2.97, 8.546, 12.503], [2.948, 15.405, 12.513], [5.63, 5.14, 12.592], [5.642, 11.957, 12.605], [5.576, 18.808, 12.624], [0.843, 1.707, 13.086], [0.875, 8.546, 13.078], [0.852, 15.394, 13.083], [3.537, 5.182, 13.224], [3.573, 11.914, 13.296], [3.459, 18.809, 13.23], [5.569, 3.146, 13.643], [5.596, 9.953, 13.632], [5.523, 16.777, 13.61], [5.518, 0.321, 13.613], [5.577, 7.143, 13.614], [5.584, 13.961, 13.644], [8.699, 24.042, 16.111], [5.486, 24.068, 16.185], [7.283, 21.46, 16.383], [8.85, 18.928, 15.71], [4.049, 21.468, 15.954], [5.648, 18.946, 16.395], [7.243, 16.418, 16.354], [8.66, 13.828, 16.136], [4.034, 16.397, 15.976], [5.43, 13.779, 16.184], [6.998, 11.257, 16.262], [8.583, 8.674, 16.23], [3.696, 11.231, 15.779], [5.329, 8.679, 16.27], [7.026, 26.619, 16.243], [3.77, 26.616, 15.816], [7.091, 24.986, 18.887], [3.883, 25.019, 18.828], [5.496, 22.443, 18.851], [7.161, 19.863, 18.937], [8.724, 22.446, 18.909], [3.925, 19.882, 18.837], [5.552, 17.279, 18.915], [7.148, 14.716, 18.899], [8.771, 17.325, 18.854], [3.944, 14.744, 18.829], [5.499, 12.169, 18.888], [7.077, 9.612, 18.881], [8.718, 12.174, 18.861], [3.884, 9.624, 18.85], [5.474, 27.542, 18.878], [8.67, 27.555, 18.874], [8.707, 24.1, 21.498], [5.525, 24.1, 21.498], [7.116, 21.536, 21.498], [8.707, 18.972, 21.498], [3.934, 21.536, 21.498], [5.525, 18.972, 21.498], [7.116, 16.407, 21.498], [8.707, 13.843, 21.498], [3.934, 16.407, 21.498], [5.525, 13.843, 21.498], [7.116, 11.278, 21.498], [8.707, 8.714, 21.498], [3.934, 11.278, 21.498], [5.525, 8.714, 21.498], [7.116, 26.665, 21.498], [3.934, 26.665, 21.498], [7.116, 24.955, 24.284], [3.934, 24.955, 24.284], [5.525, 22.391, 24.284], [7.116, 19.826, 24.284], [8.707, 22.391, 24.284], [3.934, 19.826, 24.284], [5.525, 17.262, 24.284], [7.116, 14.698, 24.284], [8.707, 17.262, 24.284], [3.934, 14.698, 24.284], [5.525, 12.133, 24.284], [7.116, 9.569, 24.284], [8.707, 12.133, 24.284], [3.934, 9.569, 24.284], [5.525, 27.52, 24.284], [8.707, 27.52, 24.284]]}, "run_times": ["search of a film's placings with PET-MAD (160 atoms): 112 s on 16 vCPUs (AMD EPYC).", "r²SCAN+rVV10 relaxation of a slab, 5 runs (64 to 160 atoms): 118 to 1,736 s each on 16 vCPUs (Intel Xeon).", "r²SCAN+rVV10 levels of a slab (160 atoms): 189 s on 16 vCPUs (AMD EPYC)."]}